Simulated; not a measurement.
{"formula": "BeS", "space_group": "F-43m", "property": "relaxed structure and ground state", "method": {"name": "HSEsol", "program": "dft", "in_general": "The crystal is relaxed with density functional theory in a plane-wave PAW code, using HSEsol, a hybrid of PBEsol with a quarter of exact exchange at short range, with spin. DFT starts from a learned potential's guess (PET-MAD or PET-OMat) where that lies near the starting structure, and from the starting structure too where the guess goes far. A few collinear magnetic orders are tried wherever a moment survives, and the relaxation keeps the starting symmetry unless such an order lowers it. All this is at 0 K, for perfectly ordered crystals, without zero-point energy, spin–orbit coupling, a Hubbard U or long-range dispersion forces. Here r²SCAN relaxes each crystal first and searches its magnetic orders. HSEsol then relaxes it again on a coarser k-mesh, and its energy is corrected to the usual mesh by the change that r²SCAN shows between the two. In HSE06, where we tested it, that leaves an error of about 2 meV per atom in an insulator, and up to 20 in a metal. Where both functionals give a crystal no moments and a gap of over 0.15 eV, and r²SCAN shows that the coarser mesh displaces its structure, that is corrected in the same way.", "caveats": ["HSEsol keeps HSE06's screening length, which HSE06's authors chose partly by its agreement with 13 solids' measured band gaps, and this crystal may have been among them."]}, "structure": {"cell": {"a": 4.831}, "sites": [["Be", "4a", 0, 0, 0], ["S", "4c", 0.25, 0.25, 0.25]], "relaxed_in": "HSEsol", "starting_structure": "a measured one from the Crystallography Open Database", "before_relaxation": {"space_group": "F-43m", "cell": {"a": 4.85}, "sites": [["Be", "4a", 0, 0, 0], ["S", "4c", 0.25, 0.25, 0.25]]}}, "values": {"volume_Å3_per_atom": 14.09, "density_g_per_cm3": 2.42, "formation_energy_eV_per_atom": -1.227, "band_gap_eV": 3.9, "least_direct_gap_eV": 6.75, "magnetic_order": "none"}, "measured": ["Measured at an unlisted temperature: a = 4.850 Å (Wyckoff, Crystal Structures, volume 1, 1963; COD 9008836). That cell is probably in the old kX units, and so may be 0.2% too short. The relaxed volume is 1.2% smaller."], "notes_on_the_results": {"notes": ["Relaxed BeS: space group F-43m, 2 atoms in the primitive cell, 14.09 Å³ per atom, 2.42 g/cm³", "Neighbours: Be has 4 S at 2.09 Å [BeS₄ tetrahedron]. S has 4 Be at 2.09 Å. The shortest Be–Be distance is 3.42 Å.", "Formation energy: −1.227 eV per atom, from hcp Be (space group P6_3/mmc) and orthorhombic S₈ (space group Fddd).", "Magnetism: no moments.", "r²SCAN had relaxed the crystal to 14.43 Å³ per atom.", "Band gap (HSEsol): 3.90 eV, indirect, from Γ to X. The least direct gap is 6.75 eV, at a point near k = (0.09, 0.03, 0). On this structure r²SCAN's gap is 3.54 eV, and its least direct gap is 6.20 eV. Here k is in the reciprocal axes of the conventional cell."]}, "run_times": {"this_calculation": ["r²SCAN single point, 4 runs (2 atoms): from 1 s (7×7×7 k-mesh, spin-polarised) to 2 s (11×11×11 k-mesh) on 4 vCPUs (Intel Xeon), summing to 5 s.", "r²SCAN relaxation (2 atoms, 7×7×7 k-mesh, 2 steps): 2 s on 4 vCPUs (AMD EPYC).", "HSEsol relaxation (2 atoms, 5×5×5 k-mesh, 4 steps): 46 s on 16 vCPUs (Intel Xeon).", "r²SCAN single point with band energies, 4 runs (2 atoms, 7×7×7 k-mesh): from 1 s (bands at 73 k-points) to 1 s (bands at 26 k-points) on 4 vCPUs (Intel Xeon), summing to 4 s.", "HSEsol single point with band energies (2 atoms, 6×6×6 k-mesh, bands at 2 k-points): 37 s on 16 vCPUs (Intel Xeon).", "Together these used 23 vCPU-minutes."]}}